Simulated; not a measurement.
{"formula": "ScTi2SnC", "space_group": "P4/mmm", "property": "magnetic moments under pressure", "method": {"name": "r²SCAN, from cells of slightly less and more volume with the shape and atoms relaxed, at 0 K", "program": "dft", "known_error": "In our tests of r²SCAN on three strongly magnetic metals, the net moment's fall with pressure was within 12% of the measured one in two of them, but three times too small in YFe₂, and in 29 crystals whose d ln m/d ln V was 1 or more, another meta-GGA found no magnetic order in half, and typically differed by a factor of two in the rest."}, "notes": ["The values leave out spin–orbit coupling."], "caution": "Some of these results are doubtful; see the notes after them.", "values": {"log_moment_slope_with_log_volume": 5.33, "hydrostatic_bulk_modulus_GPa": 124}, "structure": {"cell": {"a": 4.248, "c": 4.518}, "sites": [["Sc", "1a", 0, 0, 0], ["Ti", "2e", 0, 0.5, 0.5], ["Sn", "1c", 0.5, 0.5, 0], ["C", "1b", 0, 0, 0.5]], "relaxed_in": "r²SCAN", "starting_structure": "a calculated one from the Alexandria database"}, "ground_state": {"method": "r²SCAN", "program": "dft", "energy_above_hull_meV_per_atom": 84, "magnetic_order": "ferrimagnetic"}, "notes_on_the_results": {"notes": ["With 2% less and more volume (steps of 0.02 in ln V), and the shape and atoms relaxed, in the same magnetic order, the pressure changes by +2.56 and −2.41 GPa, which is a bulk modulus of 124 GPa. Each 1% of volume changes a by 0.31% and c by 0.39%.", "The integral of the spin density's size, which is 0.30 μB per atom, changes by −12.14% when squeezed and by +9.19% when stretched, so d ln m/d ln V is 5.33. The net moment changes by −0.140 and +0.085 μB per formula unit.", "Its elastic constants didn't settle whether the structure is mechanically stable, and these results are for it with its symmetry kept.", "The remaining notes are on the crystal's structure and ground state.", "DFT often gives a metal weak moments that the real one lacks, so this one's may not be real.", "In its magnetic order, a distortion strains the crystal by up to 0.3%, which is averaged out in the structure that is given."]}, "run_times": {"this_property": ["r²SCAN relaxation in a fixed cell, 8 runs (20 atoms, 256 k-points, spin-polarised): from 36 s to 2.1 min (both of those: 2 steps) on 16 vCPUs, summing to 12 min."]}}